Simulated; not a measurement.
{"formula": "Tl2CdBr2Cl2", "space_group": "Ama2", "property": "refractive index and optical absorption", "method": {"name": "r²SCAN with spin–orbit coupling, by independent particles, with the shift that would give HSE06's gap without the coupling, and without excitons, local fields or phonons", "program": "dft", "known_error": "In our tests it missed 15 measured gaps of compounds of Tl, Pb or Bi by 0.4 eV on average, mostly too low, and eight refractive indices were 4% too high."}, "notes": ["Each transition is smeared by 0.1 eV, which limits how well an onset is placed.", "In our tests on five halides of Tl or Pb, HSE06's gap with the coupling was 0.4 to 1.0 eV narrower than the measured one.", "The remaining notes are on the crystal's structure and ground state.", "Without spin–orbit coupling, the gap in r²SCAN+rVV10 of a halide of Tl or Pb is typically about 10% too narrow.", "With spin–orbit coupling a gap in r²SCAN+rVV10 is usually too narrow, so it needn't be nearer the real one than the gap without."], "structure": {"cell": {"a": 10.73, "b": 10.354, "c": 7.835}, "sites": [["Tl", "4a", 0, 0, 0], ["Tl", "4b", 0.25, 0.219, 0.4659], ["Cd", "4b", 0.25, 0.2908, 0.9713], ["Br", "8c", 0.0459, 0.2987, 0.1505], ["Cl", "4b", 0.25, 0.0787, 0.8152], ["Cl", "4b", 0.25, 0.4656, 0.7544]], "relaxed_in": "r²SCAN+rVV10", "starting_structure": "a calculated one, made by putting other elements into a structure from the Materials Project or the Crystallography Open Database and relaxing it with the learned potential PET-OMat"}, "values": {"refractive_index_at_long_wavelengths": 2.06, "electronic_permittivity": 4.23, "refractive_index_at_589_nm": 2.14, "refractive_index_at_589_nm_by_polarisation": {"along a": 2.16, "along b": 2.12, "along c": 2.14}, "birefringence_at_long_wavelengths": 0.041, "birefringence_at_589_nm": 0.047, "abbe_number": 17, "onset_of_direct_absorption_at_1_per_μm_eV": 3.72, "onset_above_band_gap_eV": 0.42, "onset_of_direct_absorption_at_10_per_μm_eV": 4.17, "direct_absorption_at_589_nm_per_μm": 0, "efficiency_of_an_ideal_solar_cell_0.5_μm_thick_by_direct_absorption_percent": 0.9}, "ground_state": {"method": "r²SCAN+rVV10", "program": "dft", "energy_above_hull_meV_per_atom": 49, "magnetic_order": "none"}, "notes_on_the_results": {"notes": ["Every transition is moved up by 0.41 eV, which without the coupling would make the least direct gap 3.75 eV, as in HSE06. The coupling narrows r²SCAN's least direct gap by 0.42 eV, to 2.93 eV, which the shift makes 3.34 eV. It narrows r²SCAN's band gap by 0.45 eV, and the same change turns the 3.75 eV in HSE06 into 3.30 eV.", "Direct absorption that is under 1 per μm, but can still matter in a thick piece, begins at the least direct gap of 3.34 eV.", "Some polarisation reaches 1 per μm at 3.67 eV, and at 3.76 eV all of them do, a spread of 0.09 eV. By axis, it is first reached at 3.67 eV along a, 3.76 eV along b and 3.70 eV along c.", "Up to 10 eV, the mean ε₂, smoothed by 0.1 eV, has peaks of 5.2 at 5.7 eV and 5.0 at 7.2 eV.", "Without the coupling, by the same functional and shift, absorption would reach 1 per μm at 3.99 eV, which is 0.24 eV above its band gap of 3.75 eV; the spread between polarisations would be 0.13 eV; the index at 589 nm would be 2.11; the Abbe number would be 19.2; a film's efficiency would be 0.1%."]}, "run_times": {"this_property": ["r²SCAN single point, 2 runs (14 atoms): 22 s (32 k-points) and 42 s (96 k-points) on 4 vCPUs (Intel Xeon).", "r²SCAN single point with band energies (14 atoms, 32 k-points, bands at 54 k-points): 9 s on 16 vCPUs (AMD EPYC).", "r²SCAN single point with band energies (14 atoms, 32 k-points, bands at 4 k-points): 17 s on 4 vCPUs (Intel Xeon).", "HSE06 single point with band energies (14 atoms, 16 k-points, bands at 2 k-points): 31 s on 16 vCPUs (Intel Xeon).", "r²SCAN+SOC single point with band energies (14 atoms, 32 k-points, with a search for the band edges over many further k-points): 26 s on 16 vCPUs (AMD EPYC).", "r²SCAN+SOC single point with independent-particle optics (14 atoms, 63 k-points, 1,701-point k-mesh for the optics, 300 bands): 15 min on 16 vCPUs (AMD EPYC).", "r²SCAN single point with independent-particle optics (14 atoms, 63 k-points, 1,701-point k-mesh for the optics, 150 bands): 1.9 min on 16 vCPUs (AMD EPYC).", "r²SCAN single point with independent-particle optics (14 atoms, 48 k-points, 24-point k-mesh for the optics, 150 bands, k·p interpolation between the k-points): 2.0 min on 4 vCPUs (Intel Xeon).", "Together these used 5.0 vCPU-hours."]}}